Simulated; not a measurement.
{"property": "binding energies and charge levels of a defect pair", "host": "bixbyite In₂O₃", "formula": "In2O3", "space_group": "Ia-3", "defect": "Ti on a site of In next to a vacancy of In", "symbol": "Ti_In–v_In", "method": "The defects' values and the gaps are calculated by DFT, and not measured. The main ones are the hybrid HSE06's, with PBE0's and r²SCAN's beside them where those were obtained. The program is the DFT code (and for some runs version 0.2.0), a plane-wave PAW code, at 420 eV, with one mean-value k-point in each supercell. In every functional the cell is held at r²SCAN's lattice, and the host's sites and the distances between them are r²SCAN's. At each charge r²SCAN relaxed many starts in the small cell (sites, bonds made or broken, spins and random moves), and the best of those in the main cell. HSE06 then relaxed the best few at the charges that might be stable, with further starts where a carrier might settle on one atom. PBE0, whose gap is wider, relaxed HSE06's lowest states again. Charged cells have Kumagai and Oba's correction (Phys. Rev. B 89, 195205), by our own code, with the static permittivity. Band edges are the perfect crystal's in the same functional, a hybrid's from a coarse mesh plus r²SCAN's change to a fine one, and they aren't shifted to the measured gap. As a check of the size, r²SCAN's lowest structures were relaxed again in the large cell. There is no spin–orbit coupling, dispersion term or vibrational energy. Each run's spin is collinear and fixed. Open shells with no net spin were tried only on dangling bonds in a covalent crystal, or where some moments had turned over by themselves. Holes on separate anions were mostly tried only with parallel spins, so their net spin is undecided.", "known_error": "Against 60 measured levels of pairs, most of them in Si and none a deep one in an oxide, this method's HSE06 missed by 0.09 eV on average and by at most 0.42, so close levels or spins may be in the wrong order, and 14 of the 60 came out metastable or at or beyond a band's edge. Against 18 measured binding energies HSE06 missed by 0.21 eV on average and by at most 0.74, nearly always binding too strongly. Other functionals' values weren't checked against measurements. Levels in wide-gap oxides and nitrides are probably less sure, since they move with the share of exact exchange. The large cell moved about 95% of r²SCAN's levels and bindings by 0.09 eV or less, though it tends to move a layered host's further. Searching 61 defects again, with three times the random moves, found a lower state in HSE06 for 5 of them, by 0.2 to 0.5 eV, and at 7 of 183 stable charges.", "definitions": "The two parts are nearest neighbours of their kinds of site, and an interstitial lies beside its partner or on an atom beside it. A binding energy is the separate parts' energy less the pair's, so it's positive where they attract. At a fixed charge the parts share it in the cheapest way that their counted states allow, which may leave a hole (h⁺) or an electron (e⁻) to the crystal. At a given Fermi level each has its own stable charge, and electrons come and go at that level. A neutral defect is the lowest of its neutral state and its charged ones with their carriers given to the crystal, at the band's edge or self-trapped. Each charge has the lowest sites, shape and spin that were found for it, so a level may join states on unlike sites. Levels are thermodynamic. Stable charges, structures and unlabelled values are HSE06's. A level at or just beyond an edge is of a localised state, and may lie inside the real gap, above all where HSE06's is too narrow. Another functional's values are for the same charges, from its own valence band, and may lie outside its own gap. They're left out where no such state was obtained in it, or its lowest isn't counted. A state isn't counted if a carrier has over 30% of its weight spread on the far half of the atoms, so shallow, hydrogen-like levels are missing, and such a donor or acceptor shows as charged across the gap. Nor is one in which the host breaks down at an extreme charge, by joining its anions with more holes than the parts bring or by further atoms leaving their sites, though most that have a milder charge's shape do count, as do most pairs with v_O at +2. Such states weren't searched in full. A state's energy is its cell's less the perfect cell's, with its electrons exchanged at the valence band's top and no reservoir for its atoms. Its nearest atoms are in Å from its middle. An atom's moment is the spin in its share of the cell, which can be a neighbour's dangling bond's. A small v is a vacancy.", "notes_with_values_in_HSE06_unless_they_name_another_method": ["Some of these results are doubtful; see the notes after them."], "band_gap_eV": {"HSE06": 2.6, "PBE0": 3.3, "r2SCAN": 1.66}, "binding_energies": {"at_fixed_charge": [{"reaction": "Ti_In(+1) + v_In(+1) → Ti_In–v_In(+2)", "binding_eV": {"HSE06": 0.28, "PBE0": 0.28, "r2SCAN": 0.24, "r2SCAN_in_the_large_cell": 0.21}}, {"reaction": "Ti_In(+1) + v_In(0) → Ti_In–v_In(+1)", "binding_eV": {"HSE06": 0.57, "PBE0": 0.57, "r2SCAN": 0.57, "r2SCAN_in_the_large_cell": 0.57}}, {"reaction": "Ti_In(+1) + v_In(-3) → Ti_In–v_In(-2)", "binding_eV": {"HSE06": 1.55, "PBE0": 1.56, "r2SCAN": 1.56, "r2SCAN_in_the_large_cell": 1.54}}], "by_fermi_level_in_HSE06": [{"fermi_level": "the host's own trapped hole's", "reaction": "Ti_In(+1) + v_In(+2) + e⁻ → Ti_In–v_In(+2)", "doubt": "Undecided, since in HSE06 it would move by -0.3 eV with the rearranged states that aren't counted.", "binding_eV": {"HSE06": -0.17}}, {"fermi_level": "mid-gap", "reaction": "Ti_In(+1) + v_In(0) → Ti_In–v_In(+1)", "binding_eV": {"HSE06": 0.57}}, {"fermi_level": "the conduction band's bottom", "reaction": "Ti_In(+1) + v_In(-3) → Ti_In–v_In(-2)", "binding_eV": {"HSE06": 1.55}}], "between_neutral_defects_in_HSE06": {"binding_eV": {"HSE06": 1.32}, "with_their_carriers_in_the_crystal": ["Ti_In(+1)"]}}, "stable_charges_in_HSE06": [2, 1, -2], "charge_transition_levels": [{"transition": "(+2/+1)", "above_valence_band_eV": {"HSE06": 0.53, "PBE0": 0.92, "r2SCAN": -0.04, "r2SCAN_in_the_large_cell": -0.03}, "below_conduction_band_in_HSE06_eV": 2.07}, {"transition": "(+1/-2)", "above_valence_band_eV": {"HSE06": 1.76, "PBE0": 2.14, "r2SCAN": 0.97, "r2SCAN_in_the_large_cell": 0.98}, "below_conduction_band_in_HSE06_eV": 0.85}], "levels_of_metastable_charges_between": [{"transition": "(+1/0)", "above_valence_band_eV": {"HSE06": 1.86, "r2SCAN": 1.03}, "below_conduction_band_in_HSE06_eV": 0.75}, {"transition": "(0/-1)", "above_valence_band_eV": {"HSE06": 1.92, "r2SCAN": 0.97}, "below_conduction_band_in_HSE06_eV": 0.68}, {"transition": "(-1/-2)", "above_valence_band_eV": {"HSE06": 1.49, "r2SCAN": 0.91}, "below_conduction_band_in_HSE06_eV": 1.11}], "parts_alone": {"Ti_In": {"stable_charges_in_HSE06": [1], "charge_transition_levels": []}, "v_In": {"stable_charges_in_HSE06": [2, 1, 0, -3], "charge_transition_levels": [{"transition": "(+2/+1)", "above_valence_band_eV": {"HSE06": 0.56, "PBE0": 0.95, "r2SCAN": -0.13, "r2SCAN_in_the_large_cell": -0.11}, "below_conduction_band_in_HSE06_eV": 2.04}, {"transition": "(+1/0)", "above_valence_band_eV": {"HSE06": 0.83, "PBE0": 1.21, "r2SCAN": 0.29, "r2SCAN_in_the_large_cell": 0.33}, "below_conduction_band_in_HSE06_eV": 1.78}, {"transition": "(0/-3)", "above_valence_band_eV": {"HSE06": 2.08, "PBE0": 2.47, "r2SCAN": 1.3, "r2SCAN_in_the_large_cell": 1.3}, "below_conduction_band_in_HSE06_eV": 0.52}], "levels_of_metastable_charges_between": [{"transition": "(0/-1)", "above_valence_band_eV": {"HSE06": 2.13, "PBE0": 2.52, "r2SCAN": 1.32, "r2SCAN_in_the_large_cell": 1.31}, "below_conduction_band_in_HSE06_eV": 0.47}, {"transition": "(-1/-2)", "above_valence_band_eV": {"HSE06": 2.35, "PBE0": 2.73, "r2SCAN": 1.36, "r2SCAN_in_the_large_cell": 1.39}, "below_conduction_band_in_HSE06_eV": 0.25}, {"transition": "(-2/-3)", "above_valence_band_eV": {"HSE06": 1.77, "PBE0": 2.16, "r2SCAN": 1.23, "r2SCAN_in_the_large_cell": 1.21}, "below_conduction_band_in_HSE06_eV": 0.83}]}}, "states": [{"method": "HSE06", "charge": 2, "stable_for_fermi_levels_eV": [0.0, 0.53], "net_spin_μB": 2, "structure": "One Ti lies on a 6-fold site of In, with 6 O at 1.79 to 2.17 Å. A 6-fold site of In is empty, 3.25 Å from the Ti. Of the host's other atoms, these have drawn together: O–O from 2.96 to 1.30 Å. Of the host's other atoms, these have drawn apart: In–O from 2.23 to 3.09 Å and In–O from 2.23 to 3.17 Å. Its largest moments, in μB, are 0.89 on O, 0.49 on O and 0.47 on O.", "energy_eV": {"HSE06": 8704.501}, "of_which_Kumagai_Oba_correction_eV": 0.072, "nearest_atoms": ["Ti -1.07 0.01 1.23", "O 0.04 1.33 0.75", "O 2.82 0.41 -1.70", "O 2.82 -0.47 -0.74", "O -0.31 -1.40 0.14", "O -2.40 0.78 -0.02", "O 0.13 -0.87 2.68", "O -2.04 1.32 2.63", "O -2.49 -1.30 2.20", "O -0.12 1.43 -2.47", "O 0.18 -1.42 -2.96"], "next_state_found": {"method": "HSE06", "higher_by_eV": {"HSE06": 0.07}, "net_spin_μB": 2, "structure": "One Ti lies on a 6-fold site of In, with 6 O at 1.83 to 2.19 Å. A 6-fold site of In is empty, 3.26 Å from the Ti. Of the host's other atoms, these have drawn together: O–O from 2.96 to 1.30 Å. Of the host's other atoms, these have drawn apart: In–O from 2.23 to 3.12 Å and In–O from 2.23 to 3.18 Å. Its largest moments, in μB, are 0.89 on O, 0.48 on O and 0.48 on O."}}, {"method": "HSE06", "charge": 1, "stable_for_fermi_levels_eV": [0.53, 1.76], "net_spin_μB": 1, "structure": "One Ti lies on a 6-fold site of In, with 5 O at 1.78 to 2.12 Å. A 6-fold site of In is empty, 3.51 Å from the Ti. Of the host's other atoms, these have drawn together: O–O from 2.96 to 1.30 Å. Of the host's other atoms, these have drawn apart: In–O from 2.23 to 3.13 Å. Its largest moments, in μB, are 0.48 on O and 0.48 on O.", "energy_eV": {"HSE06": 8705.035}, "of_which_Kumagai_Oba_correction_eV": -0.097, "nearest_atoms": ["Ti 0.11 -1.17 1.31", "O -1.06 -0.55 0.12", "O -0.76 -2.55 2.14", "O 1.67 0.75 -0.85", "O 1.67 1.62 -1.81", "O 1.30 -2.29 0.28", "O 1.64 -0.30 2.28", "O -0.93 0.09 2.67", "O -1.33 2.71 -2.63", "O -1.01 -0.31 -3.02", "O -1.01 2.61 0.44"], "next_state_found": {"method": "HSE06", "higher_by_eV": {"HSE06": 0.11}, "net_spin_μB": 1, "structure": "One Ti lies on a 6-fold site of In, with 6 O at 1.78 to 2.20 Å. A 6-fold site of In is empty, 3.86 Å from the Ti. Of the host's other atoms, these have drawn together: O–O from 2.96 to 1.30 Å. Of the host's other atoms, these have drawn apart: In–O from 2.23 to 3.15 Å and O–In from 2.23 to 3.16 Å. Its largest moments, in μB, are 0.48 on O and 0.48 on O."}}, {"method": "HSE06", "charge": 0, "stable_for_fermi_levels_eV": null, "net_spin_μB": 0, "structure": "One Ti lies on a 6-fold site of In, with 6 O at 1.80 to 2.18 Å. A 6-fold site of In is empty, 3.26 Å from the Ti. Of the host's other atoms, these have drawn together: O–O from 2.96 to 1.46 Å. Of the host's other atoms, these have drawn apart: In–O from 2.23 to 3.02 Å and In–O from 2.23 to 3.11 Å.", "energy_eV": {"HSE06": 8706.892}, "of_which_Kumagai_Oba_correction_eV": 0}, {"method": "HSE06", "charge": -1, "stable_for_fermi_levels_eV": null, "net_spin_μB": 1, "structure": "One Ti lies on a 6-fold site of In, with 6 O at 1.81 to 2.23 Å. A 6-fold site of In is empty, 3.23 Å from the Ti. Its largest moments, in μB, are 0.87 on O.", "energy_eV": {"HSE06": 8708.817}, "of_which_Kumagai_Oba_correction_eV": 0.362}, {"method": "HSE06", "charge": -2, "stable_for_fermi_levels_eV": [1.76, 2.6], "net_spin_μB": 0, "structure": "One Ti lies on a 6-fold site of In, with 6 O at 1.79 to 2.24 Å. A 6-fold site of In is empty, 3.31 Å from the Ti.", "energy_eV": {"HSE06": 8710.306}, "of_which_Kumagai_Oba_correction_eV": 0.978, "nearest_atoms": ["Ti 1.11 -0.01 -1.22", "O 0.71 1.31 -0.08", "O 0.17 -1.43 -0.34", "O 2.64 -0.81 -0.30", "O 2.55 0.87 -2.40", "O 0.38 -1.25 -2.88", "O -0.12 1.35 -2.51", "O -2.55 1.16 -0.35", "O 0.34 -1.13 2.81", "O -2.72 -1.46 2.40", "O -2.29 1.62 2.71"], "next_state_found": {"method": "HSE06", "higher_by_eV": {"HSE06": 0.1}, "net_spin_μB": 0, "structure": "One Ti lies on a 6-fold site of In, with 6 O at 1.81 to 2.21 Å. A 6-fold site of In is empty, 3.24 Å from the Ti."}}], "search": {"charges_tried": [-4, -3, -2, -1, 0, 1, 2, 3, 4], "r2SCAN_relaxations_in_the_small_cell": 507, "r2SCAN_relaxations_in_the_main_cell": 61, "HSE06_relaxations": 43}, "host_crystal": {"lattice": "relaxed in r²SCAN", "primitive_cell_Å": ["5.0785 5.0785 5.0785", "5.0785 -5.0785 -5.0785", "-5.0785 5.0785 -5.0785"], "atoms_Å": ["In 0.0000 0.0000 0.0000", "In 0.0000 5.0785 0.0000", "In 0.0000 0.0000 -5.0785", "In 5.0785 0.0000 0.0000", "In -2.1945 5.0785 -2.5393", "In 7.2731 0.0000 -2.5393", "In 2.1945 0.0000 -2.5393", "In 2.8840 5.0785 -2.5393", "In 2.5393 2.8840 0.0000", "In 2.5393 2.1945 -5.0785", "In 7.6178 2.1945 0.0000", "In -2.5393 2.8840 -5.0785", "In 0.0000 2.5393 -7.2731", "In 5.0785 2.5393 2.1945", "In 5.0785 2.5393 -2.8840", "In 0.0000 2.5393 -2.1945", "O 0.9685 1.4232 -3.7361", "O 4.1100 3.6553 -1.3424", "O -0.9685 3.6553 -3.7361", "O 6.0471 1.4232 -1.3424", "O 0.9685 8.7339 -1.3424", "O 4.1100 -3.6553 -3.7361", "O -0.9685 6.5017 -1.3424", "O 6.0471 -1.4232 -3.7361", "O 1.3424 6.0471 -3.6553", "O 3.7361 -0.9685 -1.4232", "O 1.3424 4.1100 -1.4232", "O 3.7361 0.9685 -3.6553", "O 3.7361 6.0471 3.6553", "O 1.3424 -0.9685 -8.7339", "O 3.7361 4.1100 1.4232", "O 1.3424 0.9685 -6.5017", "O 1.4232 6.4210 0.9685", "O 3.6553 -1.3424 -6.0471", "O 3.6553 6.4210 -0.9685", "O 1.4232 -1.3424 -4.1100", "O 3.6553 3.7361 -4.1100", "O 1.4232 1.3424 -0.9685", "O 1.4232 3.7361 -6.0471", "O 3.6553 1.3424 0.9685"], "static_permittivity_in_r2SCAN_xx_yy_zz": [10.5, 10.5, 10.5], "supercells": {"small": {"atoms": 80, "nearest_image_Å": 10.2}, "main": {"atoms": 160, "nearest_image_Å": 14.4, "matrix": [[-1, 1, 0], [-1, -1, -2], [-1, -2, -1]], "k_point": [-0.02, 0.52, -0.25]}, "large": {"atoms": 320, "nearest_image_Å": 17.6}}}, "notes_on_the_results": {"notes_with_values_in_HSE06_unless_they_name_another_method": ["Ti_In–v_In(+2) has more bonds between the host's anions than at -2, so its further holes may be held by the rearranged host as much as by the defect.", "Ti_In–v_In(+1) has more bonds between the host's anions than at -2, so its further holes may be held by the rearranged host as much as by the defect.", "Ti_In–v_In(+2) has a state in which atoms of the host have joined or left their sites to take the further holes, which isn't counted. It would lie under the less positive charges for a Fermi level below 0.83 eV. The state that is given lies 0.30 eV above it.", "Ti_In–v_In(+3) has a state in which atoms of the host have joined or left their sites to take the further holes, which isn't counted. It would lie under the less positive charges for a Fermi level below 0.43 eV.", "Ti_In–v_In(+4) has a state in which atoms of the host have joined or left their sites to take the further holes, which isn't counted. It would lie under the less positive charges for a Fermi level below 0.42 eV.", "Ti_In(+3) has a state in which atoms of the host have joined or left their sites to take the further holes, which isn't counted. It would lie under the less positive charges for a Fermi level below 0.45 eV.", "v_In(+2) is metastable: in r²SCAN the same atoms are 0.21 eV lower as another defect, which isn't counted and wasn't itself searched. There: One O lies 0.93 Å from a 6-fold site of In, with 2 O at 1.32 to 1.39 Å. A 4-fold site of O is empty, 2.07 Å from the O. Of the host's other atoms, these have drawn apart: In–O from 2.21 to 2.97 Å. Its largest moments, in μB, are 0.36 on O, 0.30 on O and 0.17 on O.", "v_In(+2) has another spin within 0.1 eV, so its spin is undecided.", "v_In(+2) has more bonds between the host's anions than at -3, so its further holes may be held by the rearranged host as much as by the defect.", "v_In(+1) has more bonds between the host's anions than at -3, so its further holes may be held by the rearranged host as much as by the defect.", "v_In(+1) has a state in which atoms of the host have joined or left their sites to take the further holes, which isn't counted. It would lie under the less positive charges for a Fermi level below 1.14 eV. The state that is given lies 0.32 eV above it.", "v_In(+2) has a state in which atoms of the host have joined or left their sites to take the further holes, which isn't counted. It would lie under the less positive charges for a Fermi level below 0.83 eV. The state that is given lies 0.27 eV above it.", "In HSE06 the host traps a hole by itself, 0.11 eV from the band's edge, so a further one that a defect holds no more than 0.05 eV deeper isn't counted."]}, "run_times": ["search of many r²SCAN relaxations, four at a time, in the small cell, 14 runs (79 to 80 atoms): 511 to 3,210 s each on 16 vCPUs (AMD EPYC).", "r²SCAN relaxation, in the main cell, 62 runs: 64 to 762 s each on 8 vCPUs (AMD EPYC, Intel Xeon).", "HSE06 band edges, in the primitive cell (40 atoms): 15 s on 32 vCPUs (AMD EPYC).", "r²SCAN band edges, in the primitive cell, 2 runs (40 atoms): 7 to 12 s each on 32 vCPUs (AMD EPYC).", "HSE06 relaxation, in the main cell, 44 runs: 6 to 32 s each on one H100.", "HSE06 relaxation, in the main cell, which ended unfinished: 18 s on one H100.", "r²SCAN relaxation, in the large cell: 54 s on 32 vCPUs (AMD EPYC).", "r²SCAN relaxation, in the large cell, 3 runs: 7 to 17 s each on one H100.", "PBE0 relaxation, in the main cell, 4 runs: 7 to 12 s each on one H100.", "PBE0 band edges, in the primitive cell (40 atoms): 12 s on 32 vCPUs (AMD EPYC)."]}